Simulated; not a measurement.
{"formula": "ErBiW2O9", "space_group": "Pnma", "property": "relaxed structure and ground state", "method": {"name": "PBE0", "program": "our DFT code", "in_general": "The crystal is relaxed with density functional theory in our DFT code, a plane-wave PAW code, using PBE0, a hybrid functional with a quarter of exact exchange, with spin. DFT starts from a learned potential's guess (PET-MAD or PET-OMat) where that lies near the starting structure, and from the starting structure too where the guess goes far. A few collinear magnetic orders are tried wherever a moment survives, and the relaxation keeps the starting symmetry unless such an order lowers it. All this is at 0 K, for perfectly ordered crystals, without zero-point energy, spin–orbit coupling, a Hubbard U or long-range dispersion forces. Here r²SCAN relaxes each crystal first and searches its magnetic orders. PBE0 then relaxes it again on a coarser k-mesh, and its energy is corrected to the usual mesh by the change that r²SCAN shows between the two. In HSE06, where we tested it, that leaves an error of about 2 meV per atom in an insulator, and up to 20 in a metal. Where both functionals give a crystal no moments and a gap of over 0.15 eV, and r²SCAN shows that the coarser mesh displaces its structure, that is corrected in the same way.", "caveats": ["Here k is in the reciprocal axes of the conventional cell. PBE0 is meant for wide gaps. In our tests, those that it put under 5 eV were 0.5 eV too wide on average, though ZnO's and AgCl's were a little too narrow.", "Holding 4f in the core can leave false steps in formation energy against La and Lu, which keep it in the valence. We haven't measured them in PBE0. A frozen 4f shell overstates the lanthanides' contraction. In our r²SCAN tests against measured cells, insulators' volumes were typically 2% too large with Pr or Nd and 1 to 2% too small with Dy to Tm, against 0.5% too large with Y, La or Lu.", "Spin–orbit coupling, which is left out, may narrow this gap. In our tests on 266 insulators with bismuth, pooled over methods from PBE and r²SCAN to hybrids and G₀W₀, it took 0.45 eV off the gap in the median, and up to 1.7.", "Our PAW files hold the 4f electrons of Er in the core, as those of a trivalent ion, so its 4f moments and levels are left out unless a method treats that shell by name."]}, "notes": ["Er is calculated as trivalent, with its 4f electrons held in the core, so their moment and levels are left out. Its PAW file is pslibrary's, regenerated by Quantum ESPRESSO 7.5's atomic code with an added f projector that was set by agreement with VASP.", "Holding 4f in the core can leave false steps in formation energy against La and Lu, which keep it in the valence. We haven't measured them in PBE0. A frozen 4f shell overstates the lanthanides' contraction. In our r²SCAN tests against measured cells, insulators' volumes were typically 2% too large with Pr or Nd and 1 to 2% too small with Dy to Tm, against 0.5% too large with Y, La or Lu."], "values": {"volume_Å3_per_atom": 13.6, "density_g_per_cm3": 8.34, "band_gap_eV": 4.99, "least_direct_gap_eV": 5.16, "magnetic_order_without_4f_moments": "none"}, "structure": {"cell": {"a": 31.959, "b": 5.629, "c": 3.93}, "sites": [["Er", "4c", 0.1678, 0.25, 0.2341], ["Bi", "4c", 0.027, 0.25, 0.7925], ["W", "4c", 0.2934, 0.25, 0.2925], ["W", "4c", 0.4197, 0.25, 0.7867], ["O", "4c", 0.2389, 0.25, 0.2268], ["O", "4c", 0.2973, 0.25, 0.7435], ["O", "4c", 0.426, 0.25, 0.2395], ["O", "8d", 0.0294, 0.5225, 0.2335], ["O", "8d", 0.1141, 0.5029, 0.2335], ["O", "8d", 0.1793, 0.0275, 0.7294]], "relaxed_in": "PBE0", "starting_structure": "a calculated one from the Materials Project", "before_relaxation": {"space_group": "Pnma", "cell": {"a": 32.713, "b": 5.749, "c": 3.916}, "sites": [["Er", "4c", 0.1672, 0.25, 0.2399], ["Bi", "4c", 0.0267, 0.25, 0.7732], ["W", "4c", 0.2934, 0.25, 0.2684], ["W", "4c", 0.42, 0.25, 0.7629], ["O", "4c", 0.2382, 0.25, 0.2359], ["O", "4c", 0.2977, 0.25, 0.7479], ["O", "4c", 0.4267, 0.25, 0.2486], ["O", "8d", 0.0294, 0.5198, 0.2442], ["O", "8d", 0.1143, 0.5002, 0.2429], ["O", "8d", 0.1787, 0.0309, 0.7379]]}}, "notes_on_the_results": {"notes": ["Relaxed ErBiW₂O₉: space group Pnma, 52 atoms in the primitive cell, 13.60 Å³ per atom, 8.34 g/cm³", "Neighbours: Er has 7 O at 2.23 to 2.37 Å [2 more O at 3.03 Å]. Bi has 6 O (2 at 2.21, 2 at 2.32 and 2 at 2.68 Å) [2 more O at 3.20 Å]. W1 has 5 O (4 at 1.76 to 1.81 and 1 at 2.16 Å) [WO₅ trigonal bipyramid]. W2 has 6 O (3 at 1.77 to 1.79 and 3 at 2.08 to 2.16 Å) [WO₆ octahedron, uneven bonds, angles 76 to 103°]. O1 and O5 have 1 W at 1.76 to 1.77 Å and 1 Er at 2.23 to 2.27 Å. O2 and O3 have 2 W (1 at 1.78 to 1.79 and 1 at 2.16 Å) (168 to 173° apart). O4 has 1 W at 2.08 Å and 3 Bi (1 at 2.21, 1 at 2.32 and 1 at 2.68 Å). O6 has 1 W at 1.81 Å and 2 Er at 2.34 and 2.37 Å. The shortest Bi–W distance is 3.44 Å, Er–W 3.53 Å, Bi–Bi 3.68 Å, Er–Er 3.93 Å and W–W 3.93 Å.", "Formation energy: −2.340 eV per atom, from hcp Er (space group P6_3/mmc), rhombohedral Bi (space group R-3m), bcc W (space group Im-3m) and O₂ molecules.", "Magnetism: no moments. Er's 4f moment is left out, since its 4f electrons are held in the core.", "r²SCAN had relaxed the crystal to 13.57 Å³ per atom.", "Band gap (PBE0): 4.99 eV, indirect, from a point near k = (0, 0.33, 0) to Γ. The least direct gap is 5.16 eV, at a point near k = (0, 0.23, 0). Spin–orbit coupling, which is left out, may narrow this gap. In our tests on 266 insulators with bismuth, pooled over methods from PBE and r²SCAN to hybrids and G₀W₀, it took 0.45 eV off the gap in the median, and up to 1.7. On this structure r²SCAN's gap is 3.31 eV, from a point near k = (0, 0.4, 0.5) to Γ, and its least direct gap is 3.56 eV. Here k is in the reciprocal axes of the conventional cell. PBE0 is meant for wide gaps. In our tests, those that it put under 5 eV were 0.5 eV too wide on average, though ZnO's and AgCl's were a little too narrow."]}, "run_times": {"this_calculation": ["The learned potential PET-OMat, first guess at the structure, which DFT may not use (52 atoms): 13 s on 4 vCPUs (AMD EPYC).", "Our DFT code, r²SCAN single point, 3 runs (52 atoms): from 20 s to 68 s (both of those: 60 k-points) on 16 vCPUs, summing to 1.9 min.", "Our DFT code, r²SCAN single point (52 atoms, 12 k-points): 67 s on 4 vCPUs (Intel Xeon).", "Our DFT code, r²SCAN relaxation (52 atoms, 20 k-points, 10 steps): 31 s on 16 vCPUs (AMD EPYC).", "Our DFT code, PBE0 relaxation (52 atoms, 12 k-points, 9 steps): 14 min on 32 vCPUs (AMD EPYC).", "Our DFT code, r²SCAN single point with band energies, 2 runs (52 atoms, 20 k-points): 26 s (bands at 23 k-points) and 39 s (bands at 51 k-points) on 16 vCPUs (AMD EPYC).", "Our DFT code, PBE0 single point with band energies (52 atoms, 18 k-points, bands at 6 k-points): 8.3 min on 32 vCPUs (AMD EPYC).", "Together these used 13 vCPU-hours."]}}